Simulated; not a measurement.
{"formula": "ZnS", "space_group": "P3m1", "property": "band gap", "method": {"name": "HSE06, without phonons or spin–orbit coupling, but for the values that name the coupling", "program": "dft", "known_error": "In our tests on 150 semiconductors to which it gave 1 to 4 eV, HSE06 missed the measured gap by 0.3 eV on average, and was up to about 1 eV too narrow in ionic ones."}, "structure": {"cell": {"a": 3.81, "c": 43.598}, "sites": [["Zn", "1a", 0, 0, 0], ["Zn", "1a", 0, 0, 0.143], ["Zn", "1a", 0, 0, 0.3572], ["Zn", "1a", 0, 0, 0.5714], ["Zn", "1a", 0, 0, 0.7143], ["Zn", "1b", "1/3", "2/3", 0.0715], ["Zn", "1b", "1/3", "2/3", 0.2857], ["Zn", "1b", "1/3", "2/3", 0.4287], ["Zn", "1b", "1/3", "2/3", 0.6428], ["Zn", "1b", "1/3", "2/3", 0.8572], ["Zn", "1c", "2/3", "1/3", 0.2143], ["Zn", "1c", "2/3", "1/3", 0.5], ["Zn", "1c", "2/3", "1/3", 0.7857], ["Zn", "1c", "2/3", "1/3", 0.9286], ["S", "1a", 0, 0, 0.0535], ["S", "1a", 0, 0, 0.1965], ["S", "1a", 0, 0, 0.4108], ["S", "1a", 0, 0, 0.6249], ["S", "1a", 0, 0, 0.7678], ["S", "1b", "1/3", "2/3", 0.1251], ["S", "1b", "1/3", "2/3", 0.3392], ["S", "1b", "1/3", "2/3", 0.4822], ["S", "1b", "1/3", "2/3", 0.6965], ["S", "1b", "1/3", "2/3", 0.9108], ["S", "1c", "2/3", "1/3", 0.2679], ["S", "1c", "2/3", "1/3", 0.5535], ["S", "1c", "2/3", "1/3", 0.8392], ["S", "1c", "2/3", "1/3", 0.9822]], "relaxed_in": "r²SCAN", "starting_structure": "a calculated one from the Materials Project"}, "values": {"band_gap_eV": 3.39, "gap_type": "direct", "valence_top_at": "Γ", "conduction_bottom_at": "Γ", "least_direct_gap_eV": 3.39, "band_gap_with_spin_orbit_eV": 3.38}, "measured": ["Measured on ZnS (β, F-43m): band gap 3.6 eV (0 K).", "Measured on ZnS (sphalerite, F-43m): band gap 3.6 eV (at Γ).", "Measured on ZnS (phase not stated): band gap 3.8 eV (298 K).", "Measured on ZnS (zinc blende, F-43m): band gap 3.7 eV.", "Measured on ZnS (sphalerite, F-43m): band gap 3.6 eV."], "ground_state": {"method": "r²SCAN", "program": "dft", "energy_above_hull_meV_per_atom": 0, "band_gap_eV": 2.72, "magnetic_order": "none"}, "notes_on_the_results": {"notes": ["The gap with spin–orbit coupling is HSE06's, less the 0.01 eV that the coupling takes from the gap in r²SCAN on this structure."]}, "run_times": {"this_property": ["HSE06 single point with band energies (28 atoms, 36 k-points, bands at 1 k-point): 98 s on 16 vCPUs (AMD EPYC).", "r²SCAN+SOC single point with band energies (28 atoms, 36 k-points, with a search for the band edges over many further k-points): 1.8 min on 16 vCPUs (AMD EPYC).", "Together these used 55 vCPU-minutes.", "Of these, the runs added for a study of the band edges with spin–orbit coupling (methods run: r²SCAN+SOC) used 29 vCPU-minutes.", "A calculation may also rest on runs that weren't added for it."]}}